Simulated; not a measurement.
{"formula": "SiP4H8", "space_group": "P2_1/c", "property": "spin–orbit splittings at the band edges", "method": {"name": "r²SCAN with spin–orbit coupling", "program": "dft", "known_error": "In our tests on 11 semiconductors with no atom heavier than tellurium, r²SCAN's split-off energies were typically 5% under the measured ones (in Carrier and Wei, arXiv:cond-mat/0403409), while its gaps are usually too narrow, and its spin splittings have had only one test against measurement (Sakano et al., arXiv:1205.3005)."}, "notes": ["The bands, and so the gap, were made self-consistent with spin–orbit coupling, with no atom moved.", "The crystal has an inversion, which with time reversal keeps every level twofold, so no band's spins are split.", "Coordinates of k are in the reciprocal axes of the conventional cell.", "The remaining notes are on the crystal's structure and ground state.", "In a crystal of molecules, the gap in r²SCAN+rVV10 was typically 35 to 45% narrower than by G₀W₀ in our tests."], "values": {"r²SCAN_gap_without_the_coupling_eV": 3.64, "r²SCAN_gap_with_the_coupling_eV": 3.63, "valence_top_at": "zone-boundary point k = (0.5, 0, 0)", "conduction_bottom_at": "near k = (0.29, 0.42, −0.52)", "valence_spin_splitting_meV": 0, "valence_spin_splitting_coefficient_α_eV_Å": 0, "conduction_spin_splitting_meV": 0, "conduction_spin_splitting_coefficient_α_eV_Å": 0}, "structure": {"cell": {"a": 9.838, "b": 7.228, "c": 10.923, "beta": 103.37}, "sites": [["Si", "4e", 0.2542, 0.0576, 0.371], ["P", "4e", 0.0755, 0.0228, 0.2004], ["P", "4e", 0.197, 0.5851, 0.0378], ["P", "4e", 0.3039, 0.1412, 0.9231], ["P", "4e", 0.4464, 0.5759, 0.8289], ["H", "4e", -0.0209, 0.13, 0.2498], ["H", "4e", 0.1181, 0.1732, 0.1342], ["H", "4e", 0.0749, 0.6703, 0.9643], ["H", "4e", 0.281, 0.7441, 0.0341], ["H", "4e", 0.2834, 0.0814, 0.796], ["H", "4e", 0.3786, 0.7457, 0.7862], ["H", "4e", 0.4224, 0.4989, 0.7058], ["H", "4e", 0.4508, 0.1622, 0.9395]], "relaxed_in": "r²SCAN+rVV10", "starting_structure": "a calculated one from the Materials Project"}, "ground_state": {"method": "r²SCAN+rVV10", "program": "dft", "energy_above_hull_meV_per_atom": 22, "magnetic_order": "none"}, "notes_on_the_results": {"notes": ["Without the coupling, neither edge is a threefold level that lies clear of the other bands, so no split-off energy is given."]}, "run_times": {"this_property": ["r²SCAN single point, 2 runs (52 atoms): 7 s (18 k-points) and 9 s (54 k-points) on 16 vCPUs (AMD EPYC).", "r²SCAN single point with band energies, 3 runs (52 atoms, 18 k-points): from 14 s (bands at 37 k-points) to 19 s (bands at 52 k-points) on 16 vCPUs (AMD EPYC), summing to 51 s.", "r²SCAN+SOC single point with band energies (52 atoms, 18 k-points, with a search for the band edges over many further k-points): 27 s on 16 vCPUs (AMD EPYC).", "Together these used 25 vCPU-minutes."]}}